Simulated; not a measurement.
{"formula": "Na2Ni5O10", "space_group": "P-1", "property": "refractive index and optical absorption", "method": {"name": "r²SCAN+U by independent particles, moved to HSE06's gap, without excitons, local fields, phonons or spin–orbit coupling", "program": "dft", "known_error": "We have no test on magnets, and in our tests on 54 other crystals with direct gaps over 1.2 eV, it missed the refractive index measured below the gap by 3% on average."}, "notes": ["The onsets share the error of HSE06's gap. In our tests on 44 magnetic insulators of 3d metals, HSE06 missed the measured gap, mostly an edge of absorption, by 0.7 eV on average, and was usually too wide.", "The remaining notes are on the crystal's structure and ground state.", "In our tests on oxides of divalent Mn or Ni, the gap in r²SCAN with a U was mostly too narrow, by up to 1.8 eV.", "r²SCAN+U can choose the wrong magnetic order, or give one to a crystal that really has none."], "caution": "Some of these results are doubtful; see the notes after them.", "values": {"refractive_index_at_long_wavelengths": 2.57, "electronic_permittivity": 6.69, "refractive_index_at_589_nm": 3.43, "refractive_index_at_589_nm_by_polarisation": {"at 29° from b": 2.36, "at 20° from a": 4.17, "at 58° from c": 3.71}, "birefringence_at_long_wavelengths": 0.688, "birefringence_at_589_nm": 1.814, "abbe_number": null, "onset_of_direct_absorption_at_1_per_μm_eV": 1.99, "onset_above_band_gap_eV": 0.04, "onset_of_direct_absorption_at_10_per_μm_eV": 2.05, "direct_absorption_at_589_nm_per_μm": 22, "efficiency_of_an_ideal_solar_cell_0.5_μm_thick_by_direct_absorption_percent": 22.6}, "structure": {"cell": {"a": 4.857, "b": 6.48, "c": 7.018, "alpha": 113.21, "beta": 96.38, "gamma": 104.73}, "sites": [["Na", "2i", 0.3648, 0.2637, 0.7678], ["Ni", "1a", 0, 0, 0], ["Ni", "2i", 0.2007, 0.404, 0.3996], ["Ni", "2i", 0.3992, 0.7973, 0.7994], ["O", "2i", 0.0917, 0.8868, 0.7145], ["O", "2i", 0.1094, 0.4941, 0.6682], ["O", "2i", 0.312, 0.3255, 0.1409], ["O", "2i", 0.3376, 0.8947, 0.0727], ["O", "2i", 0.4957, 0.7022, 0.5312]], "relaxed_in": "r²SCAN+U (U = 2.4 eV on Ni)", "starting_structure": "a calculated one from the Materials Project"}, "ground_state": {"method": "r²SCAN+U", "program": "dft", "energy_above_hull_meV_per_atom": 19, "magnetic_order": "antiferromagnetic"}, "notes_on_the_results": {"notes": ["Every transition is moved up by 1.16 eV, which makes the least direct gap 1.97 eV, as in HSE06. That is also its band gap, to within 0.02 eV.", "The transition across r²SCAN+U's least direct gap is weak: its Kane energy 2|p|²/m is 0.03 eV, as a mean over polarisations. The first transition at that point whose mean Kane energy is 1 eV or more lies 2.33 eV higher. But absorption is strong just above that gap, so the transition across the least direct gap doesn't describe the edge.", "Some polarisation reaches 1 per μm at 1.97 eV, and at 2.07 eV all of them do, a spread of 0.10 eV. The first polarisation lies at 10° from a and the last at 30° from b, 82° apart.", "Up to 9 eV, the mean ε₂, smoothed by 0.1 eV, has peaks of 4.7 at 2.3 eV, 12 at 4.4 eV and 3.2 at 7.0 eV.", "Light of 589 nm lies above the direct gap, so the index there is the real part of a complex one, which we haven't tested and which can change fast with the wavelength. The mean index doesn't rise from 656 nm to 486, where it is 3.07 and 2.37, so it has no Abbe number.", "The mean indices, the absorption, its onsets and the efficiency are from n and k averaged over the three principal polarisations, whose permittivities are the eigenvalues of the complex tensor. The electronic permittivity is the mean of those eigenvalues in the static limit, and so needn't be the mean index squared. At 589 nm the three polarisations have indices of 2.36, 3.68 and 4.23, and coefficients 4πk/λ of 2.1, 7.9 and 55 per μm. The principal polarisations aren't all linear here, so their indices differ from those of linear ones, which give the birefringence. The onsets that are given for single polarisations are for linear ones, which needn't be these. Where the polarisations differ much, a real film or powder can be far from their mean, depending on its grains' size and orientation.", "Sunlight (AM1.5G) offers 15.6 mA/cm² above the band gap of 1.96 eV, of which a film 500 nm thick on a mirror, with no reflection at its front, absorbs 14.9. With only the radiative loss of a perfect absorber with that gap, a film's efficiency would be 22.6%. That is as uncertain as the absorption near the edge.", "The shift exceeds the gap that it corrects, so the strength of the absorption near the edge is uncertain. Where that absorption is strong, the index is uncertain too, even at long wavelengths. In a magnet one shift for all transitions is crude, and those within an ion's own shell, which colour many such crystals, are missing."]}, "run_times": {"this_property": ["HSE06 single point with band energies (34 atoms, 24 k-points, bands at 6 k-points, spin-polarised): 3.0 min on 16 vCPUs (Intel Xeon).", "r²SCAN+U single point with independent-particle optics (34 atoms, 120 k-points, 307 bands, k·p interpolation between the k-points, spin-polarised): 7.5 min on 16 vCPUs (Intel Xeon).", "r²SCAN+U single point with independent-particle optics (34 atoms, 120 k-points, 1 k-point for the optics, 92 empty bands, spin-polarised): 6.0 min on 16 vCPUs (Intel Xeon).", "Together these used 4.4 vCPU-hours."]}}